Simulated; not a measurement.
{"formula": "Ca4Ni2CuC5", "space_group": "C2/m", "property": "orbital make-up of the electronic states", "method": {"name": "r²SCAN, with Löwdin's projections of the states", "program": "our DFT code", "known_error": "In our tests on 61 crystals, our DFT code and VASP agreed within 0.05 eV on a centre and 1 point on a share nine times in ten, but another choice of orbitals often changes a share by 10 to 60% of itself, and typically moves a centre by 0.1 eV, or by 0.3 for an early metal's d and 0.7 for a metal's p."}, "notes": ["Our DFT code projects the states on free atoms' orbitals, made orthogonal by Löwdin's method, and our own script averages over energy, so counts and shares are approximate.", "A shell's centre is the mean energy of the middle 80% of its filled states, over all its element's atoms, and its marks are the means around their 10% and 90% points. Its count includes its share of the bonds, so a formally empty shell has one too.", "Energies are from the Fermi level, and states are counted down to −12 eV, or −17 for C 2p. A shell may have gaps between its marks, so its centre is a mean and needn't be a level. Weight in a distant band can pull a mark far out, and the centre too.", "Densities of states are of both spins, and are converged to about 5%, except beside narrow peaks and in dips. Those at the Fermi level are averaged over about 0.1 eV, so beside a steep edge they take in its tail.", "The rest of the states lies in shells that aren't named, such as most elements' outer s, or in no orbital, as between the atoms. Most metals' empty p shells aren't projected on, so their neighbours' counts and shares take in part of that weight.", "The empty d shell of Ca is projected on for the shares, and not for the counts.", "The d shell of Ca is wide enough to take in part of the neighbours' states, so its weight at the Fermi level can be too high."], "structure": {"cell": {"a": 11.11, "b": 3.821, "c": 9.702, "beta": 113.03}, "sites": [["Ca", "4i", 0.1011, 0, 0.3989], ["Ca", "4i", 0.2532, 0, 0.835], ["Ni", "4i", 0.4575, 0, 0.1623], ["Cu", "2a", 0, 0, 0], ["C", "2b", 0, 0.5, 0], ["C", "4i", 0.3259, 0, 0.3876], ["C", "4i", 0.3966, 0, 0.3086]], "relaxed_in": "r²SCAN", "starting_structure": "a calculated one, made by putting other elements into a structure from the Materials Project or the Crystallography Open Database and relaxing it with the learned potential PET-OMat"}, "values": {"filled_shells": {"Ni 3d": {"electrons_per_atom": 8.8, "centre_eV": -2.4, "lower_mark_eV": -4.5, "upper_mark_eV": -1.6}, "Cu 3d": {"electrons_per_atom": 9.6, "centre_eV": -3.44, "lower_mark_eV": -4.9, "upper_mark_eV": -2.1}, "C 2p": {"electrons_per_atom": 3.6, "centre_eV": -4.92, "lower_mark_eV": -9.0, "upper_mark_eV": -1.8}}, "states_at_the_fermi_level_per_eV_per_atom": 0.18, "mean_states_per_eV_per_atom_in_ranges_from_the_fermi_level": {"−1.5 to 0 eV": 0.26, "−0.3 to 0 eV": 0.16, "0 to 0.3 eV": 0.26, "0 to 1.5 eV": 0.43}, "shares_at_the_fermi_level_percent": {"Ca 3d": 36, "C 2p": 26, "Ni 3d": 13, "Cu 3d": 4, "the rest": 21}, "states_at_the_fermi_level_per_eV_per_atom_of_its_element": {"Ca 3d": 0.19, "Ni 3d": 0.13, "Cu 3d": 0.078, "C 2p": 0.11}}, "ground_state": {"method": "r²SCAN", "program": "our DFT code", "energy_above_hull_meV_per_atom": 24, "magnetic_order": "none"}, "notes_on_the_results": {"notes": ["Within 1.5 eV of the Fermi level the density of states, per eV and atom and averaged over about 0.1 eV, is highest (0.60) at the upper end of that range. Within 1.5 eV of the Fermi level it is lowest (0.11) at −0.50 eV."]}, "run_times": {"this_property": ["Our DFT code, r²SCAN single point with density of states, 2 runs (12 atoms, 10×10×10 k-mesh, 19×19×19 k-mesh for the density of states): 2.1 to 2.3 min each on 16 vCPUs (AMD EPYC).", "Of these, the runs added for the analysis of the shells (methods run: r²SCAN) used 37 vCPU-minutes.", "Of these, the runs added for the analysis of the Fermi level (methods run: r²SCAN) used 34 vCPU-minutes.", "A calculation may also rest on runs that weren't added for it."]}}